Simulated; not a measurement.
{"formula": "Tl2CdSnSe4", "space_group": "I-42m", "property": "relaxed structure and ground state", "method": {"name": "r²SCAN+D4", "program": "dft", "in_general": "The crystal is relaxed with density functional theory in a plane-wave PAW code, using r²SCAN+D4, with spin. That is r²SCAN, a meta-GGA functional, with the D4 correction for dispersion forces. DFT starts from a learned potential's guess (PET-MAD or PET-OMat) where that lies near the starting structure, and from the starting structure too where the guess goes far. A few collinear magnetic orders are tried wherever a moment survives, and the relaxation keeps the starting symmetry unless such an order lowers it. All this is at 0 K, for perfectly ordered crystals, without zero-point energy, spin–orbit coupling or a Hubbard U. D4 adds an attraction between pairs of atoms, whose strength goes by their elements, their numbers of neighbours and their estimated charges, and a term for triples. For many elements the pairs' strength can change abruptly with the number of neighbours, which put steps of up to 40 meV per atom in the energies of their measured crystals as we scaled the cells. Such steps turned up with Be, Na, Mg, K, Ca, Cr, Mn, Fe, Co, Ni, Rb, Sr, Tc, Ru, Pd, In, Sn, Cs, Ba, Eu, Re, Os, Tl and Pb, though seldom with some of them. Smaller ones, of up to about 7 meV per atom, also turned up with some of the other elements, most often Mo and W.", "caveats": ["Spin–orbit coupling, which is left out, may narrow this gap. In our tests on 202 insulators with thallium, pooled over methods from PBE and r²SCAN to hybrids and G₀W₀, it took 0.15 eV off the gap in the median, and up to 1.0."]}, "notes": ["The dispersion term of r²SCAN+D4 can change abruptly with an atom's number of neighbours. As we scaled measured crystals' cells, this put steps of up to 7 meV per atom in the energies of some with Sn, and of up to 13 meV per atom in the energies of some with Tl. We didn't check this crystal or its elements' references for such a step. One could make its cell and energy wrong."], "values": {"volume_Å3_per_atom": 29.14, "density_g_per_cm3": 6.81, "formation_energy_eV_per_atom": -0.573, "band_gap_eV": 1.1, "least_direct_gap_eV": 1.1, "magnetic_order": "none"}, "structure": {"cell": {"a": 8.169, "c": 6.986}, "sites": [["Tl", "4c", 0, 0.5, 0], ["Cd", "2a", 0, 0, 0], ["Sn", "2b", 0, 0, 0.5], ["Se", "8i", 0.17, 0.17, 0.2661]], "relaxed_in": "r²SCAN+D4", "starting_structure": "a calculated one, made by putting other elements into a structure from the Materials Project or the Crystallography Open Database and relaxing it with the learned potential PET-OMat", "before_relaxation": {"space_group": "I-42m", "cell": {"a": 8.253, "c": 7.038}, "sites": [["Tl", "4c", 0, 0.5, 0], ["Cd", "2a", 0, 0, 0], ["Sn", "2b", 0, 0, 0.5], ["Se", "8i", 0.1704, 0.1704, 0.2661]]}}, "notes_on_the_results": {"notes": ["Relaxed Tl₂CdSnSe₄: space group I-42m, 8 atoms in the primitive cell, 29.14 Å³ per atom, 6.81 g/cm³", "Neighbours: Tl has 8 Se (4 at 3.44 and 4 at 3.56 Å) and 2 Tl at 3.49 Å. Cd has 4 Se at 2.70 Å [CdSe₄ tetrahedron, angles 93 to 118°]. Sn has 4 Se at 2.56 Å [SnSe₄ tetrahedron, angles 100 to 114°]. Se has 1 Sn at 2.56 Å, 1 Cd at 2.70 Å (Sn–Se–Cd 83°) and 4 Tl (2 at 3.44 and 2 at 3.56 Å). The shortest Cd–Sn distance is 3.49 Å.", "Formation energy: −0.573 eV per atom, from hcp Tl (space group P6_3/mmc), hcp Cd (space group P6_3/mmc), grey Sn (space group Fd-3m) and trigonal Se (space group P3_121).", "Magnetism: no moments survive from a start with parallel spins.", "Band gap (r²SCAN+D4): 1.10 eV, direct, at the zone-boundary point k = (1, 0, 0). Spin–orbit coupling, which is left out, may narrow this gap. In our tests on 202 insulators with thallium, pooled over methods from PBE and r²SCAN to hybrids and G₀W₀, it took 0.15 eV off the gap in the median, and up to 1.0. Here k is in the reciprocal axes of the conventional cell."]}, "run_times": {"this_calculation": ["The learned potential PET-MAD, first guess at the structure, which DFT may not use (8 atoms): 13 s on 4 vCPUs (AMD EPYC).", "r²SCAN+D4 single point (8 atoms, 45 k-points, spin-polarised): 17 s on 4 vCPUs (AMD EPYC).", "r²SCAN+D4 relaxation, 2 runs (8 atoms): 18 s (45 k-points, 6 steps) and 26 s (192 k-points, 4 steps) on 4 vCPUs (AMD EPYC).", "r²SCAN+D4 single point with band energies, 2 runs (8 atoms, 45 k-points): 7 s (bands at 3 k-points) and 15 s (bands at 34 k-points) on 4 vCPUs (AMD EPYC).", "Together these used 6.4 vCPU-minutes."]}}